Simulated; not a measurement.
{"formula": "Sc4P3", "space_group": "I-43d", "property": "optical response and colour of a metal", "method": {"name": "r²SCAN", "program": "dft", "known_error": "In our tests on 21 metals, its reflectance near 633 nm missed the measured one by 4 percentage points in the median, but by 19 to 28 in copper, TiN and AuAl₂, and in an earlier test by 38 in VN."}, "notes": ["The spectrum is that of independent particles, without local fields or spin–orbit coupling. The free electrons' damping isn't calculated, but taken as 0.1 eV. The transitions between bands are smeared by 0.1 eV, and their lifetimes, which would smooth peaks and dips, are left out.", "A reflectance is a flat surface's at normal incidence, and the colour is that of its mirror reflection in daylight. They and ε are means over polarisations. The film is free-standing and has that mean ε, and the sunlight is AM1.5G. The sphere is far smaller than the wavelength, and a value for a range is a mean over photon energy. The dip is the lowest clear local minimum from 390 to 750 nm, and its place is only rough.", "The lowest plasmon is taken as the first energy at which ε₁ rises through zero with an ε₂ under 2, or under 5 if that zero is sharp. The strongest peak of energy loss can lie far higher. Over 8 eV ε₁ often grazes zero, so the plasmon can be many eV wide, and another zero could have counted. Its energy hasn't been tested against measurement."], "structure": {"cell": {"a": 7.929}, "sites": [["Sc", "16c", 0.0676, 0.0676, 0.0676], ["P", "12a", 0.375, 0, 0.25]], "relaxed_in": "r²SCAN", "starting_structure": "a calculated one, made by putting other elements into a structure from the Materials Project or the Crystallography Open Database and relaxing it with the learned potential PET-OMat"}, "values": {"unscreened_plasma_energy_of_free_electrons_eV": 2.64, "lowest_plasmon_eV": 17.58, "interband_onset_eV": null, "reflectance_percent": {"450 nm": 38, "550 nm": 38, "633 nm": 37, "650 nm": 37}, "permittivity_at_633_nm": {"ε1": 3.8, "ε2": 10}, "dip_in_reflectance": {"wavelength_nm": 500, "reflectance_percent": 32}, "interband_ε2": {"0.5 eV": 90, "0.75 eV": 13, "1 eV": 10, "1.25 eV": 17, "1.5 eV": 15, "2 eV": 10, "3 eV": 11, "5 eV": 9.3}, "colour_CIELAB": {"L*": 67, "a*": 2, "b*": -1, "C*": 2}, "sunlight_absorbed_by_an_opaque_piece_percent": 53, "daylight_through_a_10_nm_film_percent": 41, "absorption_of_a_small_sphere_in_water_um2_per_um3": {"400 to 700 nm": 15, "700 to 1350 nm": 9.7}, "mean_interband_ε2_from_800_to_2500_nm": 21}, "ground_state": {"method": "r²SCAN", "program": "dft", "energy_above_hull_meV_per_atom": 43, "magnetic_order": "none"}, "notes_on_the_results": {"notes": ["The mean ε₁ first rises through zero at 1.03 eV, but with an ε₂ of 12 that is too damped to count as a plasmon. The lowest zero that is sharp, or has little loss, is the plasmon at 17.58 eV.", "Up to 8 eV, the mean ε₂ of the transitions between bands has local peaks of 17 at 1.3 eV and 12 at 2.9 eV. It is already over 1 at 0.3 eV, the lowest energy that is looked at, so no onset is given. A clear window, in which it stays under 1 just above the plasmon, is looked for only where the plasmon lies under 5 eV.", "Between 0.5 and 5 eV, a small sphere of it in water absorbs with its most prominent peak at 2.40 eV, where its cross-section for each volume is 18 μm² per μm³ and ε is 3.6 + 8.6i. By 5 eV that cross-section has risen further, to 47. The sphere's plasmon needs ε₁ near −3.5 and a small ε₂."]}, "run_times": {"this_property": ["r²SCAN single point with independent-particle optics (14 atoms, 7×7×7 k-mesh, 176 bands, k·p interpolation between the k-points): 57 s on 4 vCPUs (AMD EPYC)."]}}